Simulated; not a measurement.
{"formula": "La3BeAlS7", "space_group": "P6_3", "property": "point defect", "of": {"defect": "Si on Al's site"}, "method": {"name": "DD-RSH-CAM supercell at one k-point, with the atoms held where r²SCAN left them after a search in PBEsol, and corrected for its size", "program": "VASP 6.6.1, with our DFT code for the band gap and the permittivities, and pydefect 0.10.1 for the correction", "known_error": "Seventeen donors' levels were 0.19 eV from measured ones on average, but the six deeper than 0.1 eV were 0.4 off and the worst 1.7."}, "notes": ["Charges from +1 to −1 were calculated, in a supercell of 48 atoms whose images lie 10.2 Å apart. There, at one mean-value k-point, away from Γ, VASP relaxed eleven defect structures with PBEsol, and then, with r²SCAN, the best at each charge that the defect held. A relaxation stops, often at its first step in the second functional, once it is predicted to gain under 4 meV more in the first or 8 meV in the second, and that gain is counted. One that runs out of steps may have up to 50 meV left. The size correction (after Kumagai and Oba) uses a static permittivity of 16.6 to 19.7 by axis.", "Only the nearest neighbours are listed, so longer bonds may be left out.", "The remaining notes are on the crystal's structure and ground state.", "The gap in r²SCAN is typically 20 to 30% too narrow, by our tests."], "caution": "Some of these results are doubtful; see the notes after them.", "structure": {"cell": {"a": 10.198, "c": 5.989}, "sites": [["La", "6c", 0.1411, 0.3916, 0], ["Be", "2b", "1/3", "2/3", 0.4126], ["Al", "2a", 0, 0, 0.2956], ["S", "2b", "1/3", "2/3", 0.7633], ["S", "6c", 0.0785, 0.2153, 0.5527], ["S", "6c", 0.1125, 0.5925, 0.2845]], "relaxed_in": "r²SCAN", "starting_structure": "a calculated one from the Materials Project"}, "values": {"host_band_gap_eV": 3.33, "stable_charges": [1, -1], "further_charges_may_be_stable": true, "transition_levels": [{"charges": "+1/-1", "above_valence_band_eV": 1.98, "below_conduction_band_eV": 1.34}]}, "ground_state": {"method": "r²SCAN", "program": "our DFT code", "energy_above_hull_meV_per_atom": 66, "magnetic_order": "none"}, "notes_on_the_results": {"notes": ["VASP then ran DD-RSH-CAM on three of the defect's structures and on the perfect cell, with the atoms held. Those are the states that were stable in r²SCAN or might become so, and the hybrid hasn't tested any other charge. The valence-band top is the perfect cell's highest level, moved by r²SCAN's step from its k-point to the true top, and the gap of 3.3 eV is DD-RSH-CAM's by our DFT code. DD-RSH-CAM's share of exact exchange falls from 100% at short range to 16% at long range, which is the inverse of the crystal's electronic permittivity, and is half way between at 0.4 Å.", "As the Fermi level rises through the gap, the defect's charge goes from +1 to −1. (+1/−1) lies 1.98 eV above the valence-band top and 1.34 eV below the conduction-band bottom. It takes more than one electron at once, but there the charge 0 lies 0.05 eV higher, so near that a negative U isn't shown.", "Counting from the valence-band top, the study from r²SCAN's energies, in HSE06's gap of 3.0 eV, has (+1/−1) at 1.74 eV. That puts (+1/−1) 1.27 eV below HSE06's conduction-band bottom.", "At a charge of +1, it has 6 S at 2.30 to 2.37 Å, where Al had 6 S at 2.41 to 2.46 Å. At a charge of −1, it has 6 S at 2.45 to 2.72 Å and 1 Al at 2.93 Å, where Al had 6 S at 2.41 to 2.46 Å and 1 Al at 2.99 Å.", "Much of the conduction-band bottom lies on La, whose 4f levels r²SCAN misplaces, so the defect's levels are less sure than usual.", "The remaining notes are on the crystal's structure and ground state.", "The crystal lies 66 meV per atom above another structure of this formula, one from the Materials Project in space group P6_3 too but with its atoms arranged differently."]}, "run_times": {"this_property": ["Our DFT code, r²SCAN DFPT permittivity and Born charges with their ground state (24 atoms, 45 k-points, further k-points of its own for the field's response): 23 s on 16 vCPUs (AMD EPYC).", "Our DFT code, RPA@r²SCAN dielectric matrix at one q-point with its ground state (24 atoms, 2 k-points, 2,250 empty bands, 100 eV screening cutoff): 2.0 min on 16 vCPUs (Intel Xeon).", "Our DFT code, DD-RSH-CAM single point (24 atoms, 36 k-points): 75 s on 32 vCPUs (AMD EPYC).", "Our DFT code, DD-RSH-CAM's screened stand-in single point with band energies (24 atoms, 36 k-points, bands at 2 k-points): 99 s on 32 vCPUs (AMD EPYC).", "Our DFT code, r²SCAN single point (24 atoms, 36 k-points): 31 s on 4 vCPUs (Intel Xeon).", "Our DFT code, HSE06 single point with band energies (24 atoms, 36 k-points, bands at 2 k-points): 1.7 min on 32 vCPUs (AMD EPYC).", "Our DFT code, r²SCAN single point with band energies (24 atoms, 45 k-points, bands at 4 k-points): 39 s on 4 vCPUs (Intel Xeon).", "Our DFT code, r²SCAN DFPT Γ-point phonons, permittivity and Born charges with their ground state (24 atoms, 45 k-points, further k-points of its own for the field's response): 2.8 min on 16 vCPUs (Intel Xeon).", "pydefect, finite-size charge corrections, 12 runs: 2 s each on 4 vCPUs, summing to 24 s.", "Its runs, timed or not, include those on the perfect crystal, and the semilocal search for the defect's structures."]}}